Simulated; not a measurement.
{"formula": "Ba2Pt6GaP", "space_group": "R-3m", "property": "electric field gradients and quadrupole couplings", "method": {"name": "r²SCAN", "program": "dft", "known_error": "In our tests on 74 crystals, 83 quadrupole couplings of various elements lay typically 10% from the measured ones, and within 25% four times in five, though small ones can be far off."}, "notes": ["The gradients are for atoms at rest. Vzz is the tensor's principal value of largest size. A coupling is the size of eQVzz/h, for the isotope's tabulated quadrupole moment Q (Stone, IAEA, INDC(NDS)-0833, 2021).", "Spin–orbit coupling is left out, which can move the gradients at and beside Pt. In our tests it moved some heavy elements' by next to nothing, and Bi's in Bi₂Se₃ by over half."], "caution": "Some of these results are doubtful; see the notes after them.", "values": {"sites": {"Ba": {"Vzz_1e21_V_per_m2": -6.11, "asymmetry": 0.0, "isotope": "137Ba", "quadrupole_coupling_size_MHz": 34.8, "highest_NQR_line_MHz": 17.4}, "Pt": {"Vzz_1e21_V_per_m2": null}, "Ga": {"Vzz_1e21_V_per_m2": -11.3, "asymmetry": 0.0, "Vzz_axis": "along c", "isotope": "69Ga", "quadrupole_coupling_size_MHz": 46.6, "highest_NQR_line_MHz": 23.3}, "P": {"Vzz_1e21_V_per_m2": 0.32, "asymmetry": 0.0}}}, "structure": {"cell": {"a": 6.523, "c": 17.174}, "sites": [["Ba", "6c", 0, 0, 0.2896], ["Pt", "18h", 0.139, 0.861, 0.1164], ["Ga", "3a", 0, 0, 0], ["P", "3b", 0, 0, 0.5]], "relaxed_in": "r²SCAN", "starting_structure": "a calculated one from the Alexandria database"}, "ground_state": {"method": "r²SCAN", "program": "dft", "energy_above_hull_meV_per_atom": 19, "magnetic_order": "none"}, "notes_on_the_results": {"notes": ["In 10²¹ V/m², Vzz comes out as −20.9 (asymmetry 0.75) at Pt. That isn't given as a value, since it's what is left of large parts that cancel, on which our codes have disagreed.", "By Löwdin's projections, Ga's p orbital along the axis of Vzz holds 0.97 electrons, and the two across it 0.72 each on average. These counts move charge from anions to cations, so they compare only between sites with like neighbours, and to about 0.03 electron. In our tests such counts followed large changes of a gradient, but not always those of about 10%.", "At Ba and P, a coarser mesh of k-points may change the gradient by up to a quarter, or by 0.04 × 10²¹ V/m² where it is small."]}, "run_times": {"this_property": ["r²SCAN single point with electric field gradients, 2 runs (10 atoms): 12 s (1,024 k-points) and 19 s (2,000 k-points) on 16 vCPUs (AMD EPYC).", "r²SCAN single point (10 atoms, 432 k-points): 23 s on 4 vCPUs (AMD EPYC).", "Together these used 9.8 vCPU-minutes."]}}